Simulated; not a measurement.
{"material": "Tm on N-terminated diamond(110)", "family": "contacts to diamond", "design": {"semiconductor": "diamond", "face": "(110)", "contact": "Tm", "termination": "N"}, "name": "Tm on N-terminated diamond(110)", "semiconductor": "diamond", "semiconductor_face": "(110)", "contact": "Tm", "contact_structure": "hcp", "contact_space_group": "P6_3/mmc", "spin": "none, so any magnetic order is left out", "terminating_element": "N", "segregated_element": null, "method": "Periodic cells of alternating semiconductor and contact, each with two interfaces and its own orientation of the contact, which takes the strain. The learned potential PET-MAD chose each cell's endings and arrangement. Our DFT code then relaxed all but the semiconductor's middle in r²SCAN (PAW, 480 eV). That build's own runs of the bulk crystals set its energies and levels against tables of the crystals' lattices, energies of formation and HSE06 band edges. Those tables and the comparison with measurements were made beforehand, with older builds of our DFT code. A barrier joins r²SCAN's Fermi level to the bulk's HSE06 band edges through the electrostatic potential in that middle, with spin–orbit coupling in the valence edge. It and the interface energy are means of the cell's two interfaces. The interface energy is against the bulk semiconductor and the strained contact, whose strain energy is r²SCAN's, at the chemical potentials given, which are in the middle of any range that is left free, and against the pure element for any added atoms. What any stress in that crystal adds to their difference is taken out. The comparison with measurements doesn't test that strain energy. The interface energy with no reservoir has each cell at the potentials that favour it least, of those that the two crystals allow. A relaxation has settled once its forces are under 0.12 eV/Å and the next step promises under 0.03 eV, or once they are under 0.35 eV/Å and two steps have gained under 0.03 eV.", "check_against_measurements": {"summary": "This method failed its comparison with measurements on such contacts. Against published hole barriers of 38 contacts on bare or terminated diamond, it was 0.62 eV off (root mean square), and 0.31 eV too high on average. The difference between two contacts or terminations was 0.66 eV off, which ties with the 0.67 eV of predicting none. Compounds and interface energies are unchecked. That comparison came before terminated faces were made to keep their order, and a rerun of most of those cases was no better. The calculated gap is 5.30 eV, against a measured 5.47 (as quoted by Baumann and Nemanich, Journal of Applied Physics 83, 2072, 1998). So these values are this method's, and aren't known to be a real contact's.", "properties": {}}, "notes": ["with one cell, the barrier is that of the arrangement found, and another search could give a different one", "the 4f electrons of Tm are held in the core, as for a trivalent atom", "every interface is clean and at 0 K; the search lets the outer 3 to 4 Å of each crystal mix, which for a reactive metal can take up most or all of the contact, as that may be only 11 Å thick", "the search is short and can miss the lowest arrangement, and the barriers have no image lowering or band bending", "the k-mesh is shifted to leave out the zone's centre, so states at a band's very edge aren't sampled; a negative barrier means that the Fermi level lies in the band, and its size is rough", "VASP supplied the band edges' small steps from the k-mesh to the true extrema, and the spin–orbit shift", "the learned potential was given Y in place of Tm", "each face has one terminating atom for each of its outer atoms, and the search favoured arrangements that keep that layer on it under the contact"], "electron_barrier_eV": 2.84, "hole_barrier_eV": 2.45, "hse06_band_gap_eV": 5.3, "interface_energy_J_per_m2": 3.14, "interface_energy_with_no_reservoir_J_per_m2": 3.14, "values_are": "means over the cells", "cells_without_a_result": 0, "barrier_standard_error_eV": 0.17, "barrier_standard_error_is": "from the 0.17 eV by which such a contact's cells usually scatter", "chemical_potentials_against_the_elements_eV": {"C": 0.0, "Tm": 0.0}, "cells": [{"contact_face": "(10-11)", "contact_strains_percent": [6.3, -6.2], "area_angstrom2": 44.8, "formula": "C160N20Tm20", "electron_barrier_eV": 2.84, "hole_barrier_eV": 2.45, "interface_energy_J_per_m2": 3.14, "rough_electron_barriers_at_the_semiconductors_upper_and_lower_faces_from_the_field_in_its_middle_eV": [2.79, 2.9], "k_mesh": [4, 4, 1], "largest_force_eV_per_angstrom": 0.298, "relaxation_settled": true, "thickest_mixed_layer_angstrom": 0.0, "contact_atoms": 20, "contact_atoms_over_3.6_angstrom_from_the_semiconductors": 12, "structure_from_the_learned_potential": {"lattice_angstrom": [[-5.035, 3.561, 0.0], [-2.518, -7.121, 0.0], [0.025, -1.218, 36.534]], "species": ["Tm", "Tm", "Tm", "Tm", "Tm", "Tm", "N", "N", "N", "N", "N", "N", "N", "N", "N", "N", "C", "C", "C", "C", "C", "C", "C", "C", "C", "C", "C", "C", "C", "C", "C", "C", "C", "C", "C", "C", "C", "C", "C", "C", "C", "C", "C", "C", "C", "C", "C", "C", "C", "C", "C", "C", "C", "C", "C", "C", "C", "C", "C", "C", "C", "C", "C", "C", "C", "C", "C", "C", "C", "C", "C", "C", "C", "C", "C", "C", "C", "C", "C", "C", "C", "C", "C", "C", "C", "C", "C", "C", "C", "C", "C", "C", "C", "C", "C", "C", "C", "C", "C", "C", "C", "C", "C", "C", "C", "C", "C", "C", "C", "C", "C", "C", "C", "C", "C", "C", "C", "C", "C", "C", "C", "C", "C", "C", "C", "C", "C", "C", "C", "C", "C", "C", "C", "C", "C", "C", "C", "C", "C", "C", "C", "C", "C", "C", "C", "C", "C", "C", "C", "C", "C", "C", "C", "C", "C", "C", "C", "C", "C", "C", "C", "C", "C", "C", "C", "C", "C", "C", "C", "C", "C", "C", "C", "C", "C", "C", "N", "N", "N", "N", "N", "N", "N", "N", "N", "N", "Tm", "Tm", "Tm", "Tm", "Tm", "Tm", "Tm", "Tm", "Tm", "Tm", "Tm", "Tm", "Tm", "Tm"], "cartesian_positions_angstrom": [[-3.939, -6.065, -15.254], [-2.699, -2.489, -15.23], [-5.302, -3.818, -12.654], [-2.035, -4.663, -12.435], [-3.77, -0.1, -12.41], [-0.783, -1.154, -12.34], [-3.853, 1.818, -11.286], [-5.281, -0.218, -10.718], [-6.654, -2.488, -10.705], [-4.599, -3.647, -10.664], [-2.325, -0.187, -10.663], [-3.649, -2.666, -10.604], [-1.358, 0.863, -10.57], [-1.228, -2.748, -10.57], [-2.641, -6.96, -10.56], [-2.456, -3.491, -10.494], [-3.763, 1.988, -9.774], [-5.102, -0.96, -9.484], [-4.964, -4.386, -9.481], [-2.462, -0.927, -9.44], [-3.759, -1.774, -9.431], [-5.032, 2.738, -9.433], [-6.368, -1.803, -9.414], [-3.812, -5.341, -9.377], [-1.204, -1.808, -9.38], [-2.532, -4.432, -9.343], [-3.774, 0.877, -8.313], [-5.023, -0.016, -8.224], [-2.51, 0.002, -8.21], [-5.032, -3.54, -8.19], [-6.315, -2.683, -8.173], [-3.774, -2.654, -8.157], [-1.264, 0.895, -8.149], [-5.04, 3.557, -8.148], [-1.235, -2.686, -8.15], [-2.523, -3.557, -8.126], [-3.775, 1.776, -6.986], [-6.296, -1.775, -6.916], [-5.037, -4.454, -6.937], [-5.029, -0.889, -6.927], [-5.034, 2.663, -6.916], [-2.52, -0.883, -6.928], [-3.773, -1.778, -6.908], [-3.78, -5.338, -6.903], [-1.249, -1.785, -6.908], [-2.522, -4.443, -6.884], [-3.778, 0.888, -5.693], [-2.515, 0.004, -5.667], [-5.032, 0.004, -5.673], [-7.551, -3.565, -5.656], [-6.294, -2.672, -5.658], [-5.034, -3.563, -5.665], [-3.773, -6.225, -5.654], [-3.773, -2.671, -5.652], [-1.26, -2.671, -5.654], [-2.518, -3.564, -5.639], [-5.037, 2.675, -4.4], [-3.778, 1.783, -4.42], [-2.52, -0.886, -4.404], [-5.037, -4.453, -4.403], [-5.035, -0.885, -4.411], [-6.297, -1.774, -4.401], [-3.779, -1.779, -4.401], [-1.258, -1.779, -4.4], [-3.777, -5.342, -4.396], [-2.523, -4.447, -4.394], [-2.518, 0.0, -3.147], [-3.777, -2.67, -3.147], [-5.036, -3.561, -3.147], [-3.777, 0.89, -3.147], [0.0, 0.0, -3.147], [-1.259, -2.67, -3.147], [-2.518, -3.561, -3.147], [-1.259, 0.89, -3.147], [-5.036, 0.0, -3.147], [-6.294, -2.67, -3.147], [-3.777, -5.341, -1.888], [-2.518, -0.89, -1.888], [-3.777, -1.78, -1.888], [-5.036, -4.451, -1.888], [-6.294, -1.78, -1.888], [-5.036, 2.67, -1.888], [-1.259, -1.78, -1.888], [-2.518, -4.451, -1.888], [-3.777, 1.78, -1.888], [-5.036, -0.89, -1.888], [-2.518, -3.561, -0.629], [-1.259, 0.89, -0.629], [-2.518, 0.0, -0.629], [-3.777, -2.67, -0.629], [-5.036, 0.0, -0.629], [-6.294, -2.67, -0.629], [0.0, 0.0, -0.629], [-1.259, -2.67, -0.629], [-5.036, -3.561, -0.629], [-3.777, 0.89, -0.629], [-1.259, -1.78, 0.629], [-2.518, -4.451, 0.629], [-3.777, -5.341, 0.629], [-2.518, -0.89, 0.629], [-3.777, 1.78, 0.629], [-5.036, -0.89, 0.629], [-6.294, -1.78, 0.629], [-5.036, 2.67, 0.629], [-3.777, -1.78, 0.629], [-5.036, -4.451, 0.629], [0.0, 0.0, 1.888], [-1.259, -2.67, 1.888], [-2.518, -3.561, 1.888], [-1.259, 0.89, 1.888], [-5.036, -3.561, 1.888], [-3.777, 0.89, 1.888], [-5.036, 0.0, 1.888], [-6.294, -2.67, 1.888], [-2.518, 0.0, 1.888], [-3.777, -2.67, 1.888], [-6.294, -1.78, 3.147], [-5.036, 2.67, 3.147], [-1.259, -1.78, 3.147], [-2.518, -4.451, 3.147], [-3.777, -1.78, 3.147], [-5.036, -4.451, 3.147], [-3.777, 1.78, 3.147], [-5.036, -0.89, 3.147], [-3.777, -5.341, 3.147], [-2.518, -0.89, 3.147], [-2.515, -0.0, 4.388], [-3.772, -2.669, 4.392], [-5.038, -0.002, 4.406], [-1.258, -2.671, 4.402], [-3.775, -6.227, 4.397], [-3.778, 0.888, 4.402], [-5.032, -3.559, 4.405], [-2.518, -7.118, 4.406], [-2.516, -3.561, 4.398], [-6.295, -2.671, 4.423], [-3.788, -1.785, 5.646], [-2.521, -0.888, 5.64], [-3.778, -5.337, 5.648], [-1.259, -1.779, 5.652], [-3.781, 1.788, 5.659], [-5.039, -4.444, 5.661], [-5.039, 2.675, 5.668], [-2.52, -4.448, 5.66], [-5.044, -0.892, 5.664], [-6.299, -1.771, 5.689], [-2.515, 0.001, 6.886], [-3.792, -2.667, 6.902], [-3.771, -6.224, 6.899], [-1.258, -2.67, 6.904], [-3.776, 0.898, 6.924], [-5.045, -3.555, 6.918], [-2.516, -3.558, 6.919], [-5.044, 0.001, 6.917], [-7.547, -3.558, 6.948], [-6.292, -2.658, 6.982], [-2.514, -0.9, 8.112], [-3.78, -5.328, 8.142], [-3.806, -1.772, 8.139], [-1.26, -1.794, 8.153], [-5.044, -4.441, 8.16], [-3.763, 1.799, 8.188], [-5.041, 2.651, 8.217], [-2.522, -4.45, 8.202], [-5.047, -0.872, 8.21], [-6.301, -1.76, 8.296], [-2.51, -0.017, 9.327], [-3.733, -6.22, 9.361], [-3.833, -2.642, 9.367], [-3.703, 0.913, 9.42], [-1.275, -2.666, 9.427], [-2.568, -3.526, 9.442], [-5.036, -3.621, 9.444], [-4.981, 0.068, 9.472], [-0.072, -0.059, 9.514], [-6.302, -2.885, 9.798], [-2.6, -0.96, 10.475], [-3.821, -1.684, 10.532], [-3.679, -5.31, 10.561], [-4.903, -4.609, 10.582], [-1.425, -1.776, 10.604], [-4.831, -0.704, 10.666], [-2.684, -4.286, 10.673], [-3.417, 1.584, 10.714], [-0.493, -0.765, 10.752], [-6.221, -2.712, 11.282], [-2.171, 0.38, 12.288], [-4.06, -3.154, 12.347], [-6.197, -0.84, 12.415], [-4.361, 2.681, 12.594], [-2.04, -1.973, 15.237], [-3.313, -5.534, 15.242], [-4.024, 0.622, 15.662], [-5.276, -2.885, 15.721], [-6.411, -0.595, 18.04], [-5.146, 2.944, 18.03], [-3.337, -1.53, 18.486], [-4.595, -5.099, 18.499], [-5.723, -2.778, 20.835], [-4.472, 0.741, 20.834]]}, "structure_relaxed_in_r2scan": {"lattice_angstrom": [[-5.035, 3.561, 0.0], [-2.518, -7.121, 0.0], [-0.008, -1.233, 35.963]], "species": ["Tm", "Tm", "Tm", "Tm", "Tm", "Tm", "N", "N", "N", "N", "N", "N", "N", "N", "N", "N", "C", "C", "C", "C", "C", "C", "C", "C", "C", "C", "C", "C", "C", "C", "C", "C", "C", "C", "C", "C", "C", "C", "C", "C", "C", "C", "C", "C", "C", "C", "C", "C", "C", "C", "C", "C", "C", "C", "C", "C", "C", "C", "C", "C", "C", "C", "C", "C", "C", "C", "C", "C", "C", "C", "C", "C", "C", "C", "C", "C", "C", "C", "C", "C", "C", "C", "C", "C", "C", "C", "C", "C", "C", "C", "C", "C", "C", "C", "C", "C", "C", "C", "C", "C", "C", "C", "C", "C", "C", "C", "C", "C", "C", "C", "C", "C", "C", "C", "C", "C", "C", "C", "C", "C", "C", "C", "C", "C", "C", "C", "C", "C", "C", "C", "C", "C", "C", "C", "C", "C", "C", "C", "C", "C", "C", "C", "C", "C", "C", "C", "C", "C", "C", "C", "C", "C", "C", "C", "C", "C", "C", "C", "C", "C", "C", "C", "C", "C", "C", "C", "C", "C", "C", "C", "C", "C", "C", "C", "C", "C", "N", "N", "N", "N", "N", "N", "N", "N", "N", "N", "Tm", "Tm", "Tm", "Tm", "Tm", "Tm", "Tm", "Tm", "Tm", "Tm", "Tm", "Tm", "Tm", "Tm"], "cartesian_positions_angstrom": [[-3.939, -6.08, -15.138], [-2.74, -2.51, -15.079], [-5.263, -3.89, -12.653], [-1.99, -4.678, -12.456], [-3.788, -0.087, -12.36], [-0.761, -1.136, -12.306], [-3.848, 1.821, -11.253], [-5.276, -0.209, -10.722], [-6.66, -2.472, -10.723], [-4.595, -3.653, -10.684], [-2.336, -0.173, -10.673], [-3.642, -2.677, -10.601], [-1.362, 0.879, -10.572], [-1.224, -2.733, -10.562], [-2.657, -6.954, -10.571], [-2.448, -3.496, -10.522], [-3.769, 2.014, -9.792], [-5.096, -0.955, -9.491], [-4.968, -4.374, -9.487], [-2.466, -0.922, -9.444], [-3.758, -1.781, -9.435], [-5.038, 2.756, -9.433], [-6.367, -1.806, -9.428], [-3.823, -5.343, -9.383], [-1.206, -1.803, -9.371], [-2.531, -4.429, -9.352], [-3.767, 0.873, -8.296], [-5.02, -0.021, -8.219], [-2.512, -0.004, -8.199], [-5.04, -3.541, -8.192], [-6.316, -2.681, -8.176], [-3.781, -2.653, -8.158], [-1.268, 0.898, -8.15], [-5.046, 3.563, -8.146], [-1.23, -2.688, -8.147], [-2.527, -3.548, -8.13], [-3.779, 1.772, -6.978], [-6.296, -1.779, -6.921], [-5.045, -4.452, -6.94], [-5.03, -0.893, -6.928], [-5.033, 2.662, -6.917], [-2.52, -0.891, -6.92], [-3.776, -1.775, -6.913], [-3.784, -5.335, -6.906], [-1.251, -1.785, -6.91], [-2.52, -4.448, -6.898], [-3.774, 0.888, -5.686], [-2.516, 0.003, -5.667], [-5.034, 0.005, -5.672], [-7.552, -3.562, -5.661], [-6.294, -2.671, -5.662], [-5.039, -3.561, -5.671], [-3.778, -6.227, -5.658], [-3.779, -2.669, -5.659], [-1.258, -2.667, -5.654], [-2.518, -3.559, -5.652], [-5.033, 2.671, -4.405], [-3.776, 1.781, -4.413], [-2.52, -0.89, -4.407], [-5.038, -4.451, -4.411], [-5.034, -0.889, -4.409], [-6.293, -1.78, -4.404], [-3.779, -1.781, -4.403], [-1.257, -1.778, -4.401], [-3.777, -5.34, -4.401], [-2.517, -4.448, -4.4], [-2.518, 0.0, -3.147], [-3.777, -2.67, -3.147], [-5.036, -3.561, -3.147], [-3.777, 0.89, -3.147], [0.0, 0.0, -3.147], [-1.259, -2.67, -3.147], [-2.518, -3.561, -3.147], [-1.259, 0.89, -3.147], [-5.036, 0.0, -3.147], [-6.294, -2.67, -3.147], [-3.777, -5.341, -1.888], [-2.518, -0.89, -1.888], [-3.777, -1.78, -1.888], [-5.036, -4.451, -1.888], [-6.294, -1.78, -1.888], [-5.036, 2.67, -1.888], [-1.259, -1.78, -1.888], [-2.518, -4.451, -1.888], [-3.777, 1.78, -1.888], [-5.036, -0.89, -1.888], [-2.518, -3.561, -0.629], [-1.259, 0.89, -0.629], [-2.518, 0.0, -0.629], [-3.777, -2.67, -0.629], [-5.036, 0.0, -0.629], [-6.294, -2.67, -0.629], [0.0, 0.0, -0.629], [-1.259, -2.67, -0.629], [-5.036, -3.561, -0.629], [-3.777, 0.89, -0.629], [-1.259, -1.78, 0.629], [-2.518, -4.451, 0.629], [-3.777, -5.341, 0.629], [-2.518, -0.89, 0.629], [-3.777, 1.78, 0.629], [-5.036, -0.89, 0.629], [-6.294, -1.78, 0.629], [-5.036, 2.67, 0.629], [-3.777, -1.78, 0.629], [-5.036, -4.451, 0.629], [0.0, 0.0, 1.888], [-1.259, -2.67, 1.888], [-2.518, -3.561, 1.888], [-1.259, 0.89, 1.888], [-5.036, -3.561, 1.888], [-3.777, 0.89, 1.888], [-5.036, 0.0, 1.888], [-6.294, -2.67, 1.888], [-2.518, 0.0, 1.888], [-3.777, -2.67, 1.888], [-6.294, -1.78, 3.147], [-5.036, 2.67, 3.147], [-1.259, -1.78, 3.147], [-2.518, -4.451, 3.147], [-3.777, -1.78, 3.147], [-5.036, -4.451, 3.147], [-3.777, 1.78, 3.147], [-5.036, -0.89, 3.147], [-3.777, -5.341, 3.147], [-2.518, -0.89, 3.147], [-2.515, 0.002, 4.397], [-3.777, -2.671, 4.402], [-5.035, 0.003, 4.406], [-1.258, -2.67, 4.404], [-3.775, -6.231, 4.401], [-3.775, 0.89, 4.405], [-5.038, -3.56, 4.409], [-2.518, -7.119, 4.41], [-2.516, -3.56, 4.405], [-6.298, -2.672, 4.416], [-3.777, -1.778, 5.653], [-2.516, -0.888, 5.645], [-3.776, -5.343, 5.656], [-1.258, -1.779, 5.659], [-3.779, 1.781, 5.666], [-5.04, -4.451, 5.666], [-5.034, 2.672, 5.671], [-2.52, -4.453, 5.664], [-5.038, -0.891, 5.665], [-6.296, -1.776, 5.685], [-2.516, -0.005, 6.895], [-3.787, -2.671, 6.901], [-3.77, -6.238, 6.902], [-1.259, -2.681, 6.905], [-3.778, 0.887, 6.922], [-5.04, -3.557, 6.926], [-2.518, -3.561, 6.918], [-5.04, -0.0, 6.921], [-7.548, -3.564, 6.947], [-6.297, -2.67, 6.974], [-2.512, -0.909, 8.122], [-3.766, -5.343, 8.143], [-3.807, -1.772, 8.136], [-1.258, -1.804, 8.153], [-5.032, -4.455, 8.163], [-3.758, 1.787, 8.187], [-5.037, 2.643, 8.209], [-2.519, -4.447, 8.197], [-5.05, -0.869, 8.198], [-6.302, -1.76, 8.27], [-2.511, -0.024, 9.336], [-3.728, -6.228, 9.368], [-3.827, -2.644, 9.37], [-3.703, 0.908, 9.436], [-1.279, -2.676, 9.426], [-2.566, -3.534, 9.444], [-5.029, -3.638, 9.451], [-4.983, 0.054, 9.474], [-0.073, -0.079, 9.515], [-6.305, -2.921, 9.82], [-2.605, -0.958, 10.494], [-3.829, -1.691, 10.535], [-3.659, -5.33, 10.572], [-4.874, -4.605, 10.607], [-1.426, -1.797, 10.599], [-4.855, -0.722, 10.659], [-2.671, -4.284, 10.683], [-3.389, 1.559, 10.741], [-0.484, -0.788, 10.759], [-6.247, -2.734, 11.251], [-2.104, 0.349, 12.298], [-3.998, -3.169, 12.35], [-6.166, -0.917, 12.393], [-4.315, 2.691, 12.559], [-2.058, -2.012, 15.098], [-3.328, -5.556, 15.09], [-4.05, 0.481, 15.392], [-5.293, -2.97, 15.53], [-6.46, -0.665, 17.732], [-5.14, 2.854, 17.704], [-3.375, -1.601, 18.189], [-4.62, -5.233, 18.198], [-5.786, -2.836, 20.435], [-4.563, 0.639, 20.465]]}}], "notes_on_the_results": {"notes": ["a thin film of so reactive a metal may not keep the strain whose energy is taken out of the interface energy, and that strain energy is worth about 0.2 J/m², or 5% of the interface energy", "the learned potential has this contact's own cell up to 4% from r²SCAN's, so its choice of cells is less sure", "the bulk lattices, and any relaxation that isn't's, with its printed forces, are from older builds, which hold a lanthanide's 4f shell in the core by other PAW files: pslibrary's, with an added f projector"]}, "run_times": ["structure search with the learned potential PET-MAD (200 atoms): 1,368 s on 16 vCPUs (AMD EPYC).", "r²SCAN relaxation in our DFT code (200 atoms): 299 s on 16 vCPUs (AMD EPYC).", "r²SCAN single point of a contact's cell in our DFT code (200 atoms): 78 s on 16 vCPUs (AMD EPYC).", "r²SCAN single point of the bulk semiconductor in our DFT code (2 atoms): 8 s on 16 vCPUs (Intel Xeon).", "r²SCAN single points of the bulk references in our DFT code (2 atoms): 8 s on 8 vCPUs (Intel Xeon).", "r²SCAN single points of the bulk references in our DFT code, 2 runs (2 atoms): 6 to 7 s each on 16 vCPUs (AMD EPYC).", "r²SCAN relaxation of the bulk contact, strained and unstrained, in our DFT code (2 atoms): 58 s on 4 vCPUs (AMD EPYC)."]}